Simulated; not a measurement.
{"formula": "PtZn2", "space_group": "Cmcm", "property": "electric field gradients and quadrupole couplings", "method": {"name": "r²SCAN", "program": "dft", "known_error": "These runs use's own PAW data, which differ from the ground state's."}, "notes": ["The gradients are for atoms at rest. Vzz is the tensor's principal value of largest size. A coupling is the size of eQVzz/h, for the isotope's tabulated quadrupole moment Q (Stone, IAEA, INDC(NDS)-0833, 2021). A site's number counts its element's sites in the structure's order.", "Spin–orbit coupling is left out, which can move the gradients at and beside Pt. In our tests it moved some heavy elements' by next to nothing, and Bi's in Bi₂Se₃ by over half.", "We haven't compared a gradient at Pt with measurement, so the known error doesn't cover it."], "caution": "Some of these results are doubtful; see the notes after them.", "values": {"sites": {"Pt": {"Vzz_1e21_V_per_m2": -9.54, "asymmetry": 0.52, "Vzz_axis": "along a (towards a neighbouring Pt)"}, "Zn1": {"Vzz_1e21_V_per_m2": -2.21, "asymmetry": 0.22, "isotope": "67Zn", "quadrupole_coupling_size_MHz": 6.51, "highest_NQR_line_MHz": 1.94}, "Zn2": {"Vzz_1e21_V_per_m2": 5.69, "asymmetry": 0.56, "isotope": "67Zn", "quadrupole_coupling_size_MHz": 16.8, "highest_NQR_line_MHz": 4.78}}}, "structure": {"cell": {"a": 2.806, "b": 13.916, "c": 4.327}, "sites": [["Pt", "4c", 0, 0.114, 0.25], ["Zn", "4c", 0, 0.4457, 0.25], ["Zn", "4c", 0, 0.7761, 0.25]], "relaxed_in": "r²SCAN", "starting_structure": "a calculated one from the Open Quantum Materials Database"}, "ground_state": {"method": "r²SCAN", "program": "dft", "energy_above_hull_meV_per_atom": 16, "magnetic_order": "none"}, "notes_on_the_results": {"notes": ["By Löwdin's projections in the DFT code, Pt's d orbitals hold 9.32 electrons, and dxy + dx²−y² − (dxz + dyz)/2 − dz² is +0.10, with z along the axis of Vzz. These counts move charge from anions to cations, so they compare only between sites with like neighbours, and to about 0.03 electron. A positive imbalance makes Vzz more positive, but uneven p orbitals, which aren't counted, often outweigh it.", "The gradient at Pt is what is left of large parts that cancel.", "At Zn1 and Zn2, a coarser mesh of k-points may change the gradient by up to a quarter, or by 0.04 × 10²¹ V/m² where it is small.", "The remaining notes are on the crystal's structure and ground state.", "Another structure of this formula, one from Alexandria in space group Cmcm too, with much the same sites, lies 16 meV per atom below the crystal."]}, "run_times": {"this_property": ["r²SCAN single point with electric field gradients (6 atoms, 4,800 k-points): 68 s on 4 vCPUs (Intel Xeon).", "r²SCAN single point with electric field gradients on a coarser k-mesh as a check (6 atoms, 2,250 k-points): 25 s on 4 vCPUs (Intel Xeon).", "r²SCAN single point (6 atoms, 1,080 k-points): 40 s on 4 vCPUs (Intel Xeon).", "Together these used 8.9 vCPU-minutes."]}}